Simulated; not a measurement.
{"formula": "SrSnV2O8", "space_group": "C2/c", "property": "point defect", "of": {"defect": "Sr vacancy"}, "method": {"name": "r²SCAN supercell at one k-point, searched from several starting structures in PBEsol, corrected for its size, and set against HSE06's band edges", "program": "VASP 6.6.1, with our DFT code for the band edges and the permittivity, and pydefect 0.10.1 for the correction", "known_error": "This sort of defect wasn't checked systematically, but donors' levels deeper than 0.1 eV were 0.4 eV from measured ones on average, and anion vacancies' 0.6 eV, and localised holes were up to 0.8 eV too deep; formation energies were 0.5 eV off for Schottky and Frenkel pairs, nearly all in halides, and a like calculation of neutral oxygen vacancies was 0.8 eV off."}, "notes": ["Charges from +2 to −2 were calculated, in a supercell of 96 atoms whose images lie 10.3 Å apart. There, at one mean-value k-point, away from Γ, VASP relaxed 43 defect structures with PBEsol, and then, with r²SCAN, the best at each charge that the defect held. A relaxation stops, often at its first step in the second functional, once it is predicted to gain under 4 meV more in the first or 8 meV in the second, and that gain is counted. One that runs out of steps may have up to 50 meV left. The size correction (after Kumagai and Oba) uses a static permittivity of 7.3 to 10.4 by axis.", "At a charge of 0 or above, the vacancy's holes can bond the anions around it in many ways. So further starting structures brought those anions together, or moved one towards the empty site. The most promising new structures, if any, were also relaxed in r²SCAN, and count where it finds them clearly lower. A still lower one isn't ruled out.", "The remaining notes are on the crystal's structure and ground state.", "In our tests on thirteen oxides of pentavalent V, the gap in r²SCAN was from 13% narrower than the measured one to 30% wider, and more often wider."], "caution": "Some of these results are doubtful; see the notes after them.", "values": {"host_band_gap_eV": 4.86, "stable_charges": [2, 0, -1, -2], "further_charges_may_be_stable": true, "transition_levels": [{"charges": "+2/0", "above_valence_band_eV": 0.87, "below_conduction_band_eV": 3.98}, {"charges": "0/-1", "above_valence_band_eV": 1.44, "below_conduction_band_eV": 3.42}, {"charges": "-1/-2", "above_valence_band_eV": 1.63, "below_conduction_band_eV": 3.23, "kind": "hole localised at the defect"}], "formation_energy_with_fermi_level_at_valence_band_top_eV": {"+2": 2.59, "0": 4.33, "-1": 5.77, "-2": 7.4}, "formation_energy_with_fermi_level_in_mid_gap_eV": 2.54, "growth_for_these_energies": {"favours_the_defect": "most", "chemical_potentials_from_elements_at_0_K_eV": {"Sr": -7.07}, "in_equilibrium_with": ["O₂ gas at 1000 K and 1 bar", "solid SnV₂O₇ from the Materials Project"]}, "opposite_growth": {"chemical_potentials_from_elements_at_0_K_eV": {"Sr": -6.08}, "in_equilibrium_with": ["solid SnO₂ from the Materials Project", "solid Sr₂V₃O₉ from the Materials Project"], "adds_to_formation_energy_eV": 0.99}, "unpaired_electrons": {"+2": 0, "0": 0, "-1": 1, "-2": 0}, "capture_of_a_carrier": {"charge_before": -1, "captures": "electron", "zero_phonon_line_eV": 3.23, "relaxation_energy_eV": 0.83, "mean_phonon_energy_meV": 79, "huang_rhys_factor": 10.5, "classical_barrier_to_nonradiative_capture_eV": 1.73, "emission_peak_if_radiative_eV": 2.4, "emission_width_at_300_K_eV": 0.63}}, "structure": {"cell": {"a": 16.718, "b": 5.669, "c": 8.583, "beta": 118.91}, "sites": [["Sr", "4e", 0, 0.6724, 0.25], ["Sn", "4c", 0.25, 0.25, 0], ["V", "8f", 0.1404, 0.2327, 0.2611], ["O", "8f", 0.0396, 0.2804, 0.087], ["O", "8f", 0.1375, 0.0408, 0.8557], ["O", "8f", 0.1589, 0.4722, 0.4033], ["O", "8f", 0.2254, 0.2254, 0.2083]], "relaxed_in": "r²SCAN", "starting_structure": "a guess, made by putting other elements into another crystal's structure, and relaxing or resizing it with learned potentials"}, "ground_state": {"method": "r²SCAN", "program": "our DFT code", "energy_above_hull_meV_per_atom": 0, "magnetic_order": "none"}, "notes_on_the_results": {"notes": ["Aligned by the mean electrostatic potential, HSE06's valence-band top lies 0.72 eV below r²SCAN's, and its conduction-band bottom 0.49 eV above r²SCAN's, whose gap is 3.65 eV with the supercell's settings. These values leave out spin–orbit coupling, which hardly changes the ground state's gap. Unless it is said below, a deep level stays put while those edges move, so its depth changes by that edge's shift.", "The level (+2/0) is where those two charges cross, but the charge +1 may be stable between them, since its electron might trap itself in so polar a crystal, and no distortion that would trap it was calculated. The charge of 0 may not be stable at all, since the state at a charge of +1 may lie lower. At the level (−1/−2) the hole is localised on and around one O (one with 1 Sr and 1 V neighbours). Its energy is taken from the orbital that it empties, in the distorted cell with that orbital filled, since r²SCAN would spread it out, and moves with the valence-band top from r²SCAN to HSE06.", "At a charge of −2, its 8 nearest O (at first 2.59 to 2.87 Å away) move by 0.1 to 0.3 Å outwards. At a charge of 0, its 8 nearest O (at first 2.59 to 2.87 Å away) move by up to 0.3 Å outwards and 0.1 Å inwards, and two O have formed a bond of 1.47 Å. At a charge of +2, one O atom nearby moves 1.7 Å, and then has 1 O at 1.45 Å, while one other O atom moves 0.9 Å towards the site, and 4 atoms have between them formed 2 O–O bonds of 1.46 Å. At a charge of −1 the defect has the localised hole. 57% of its orbital is on one O, with 29% on another O nearby. The first O's bond to V, of 1.64 Å, lengthens by 0.07 Å, and its bond to Sr, of 2.54 Å, lengthens by 0.16 Å.", "At a charge of −1 the defect can capture an electron from the conduction-band bottom, which frees 3.23 eV. The atoms then move, by 2.6 amu^½ Å in mass-weighted distance, and give 0.83 eV to phonons, so the emission peaks at 2.40 eV. Of that relaxation, 0.27 eV is the correction for the cell's size, mostly for the ions' polarisation beyond it. The motion and its forces are only those within the cell. By the forces that set off that motion, the phonons' mean energy is 79 meV, and so the Huang–Rhys factor is 11. That makes the band 0.60 eV wide at half its height in the cold, and 0.63 eV at 300 K. The two states' parabolas cross 1.7 eV up, which is the classical barrier to capture without light. Any error in HSE06's gap passes into these energies. Stiff modes rule the phonons' mean energy, so the Huang–Rhys factor is a lower bound. The electron is taken from its band's edge, though by this method it first traps itself in this crystal, by 0.58 eV, which would lower the zero-phonon line by as much. In our tests in GaN, this method's emission peaks were 0.15 to 0.9 eV too low.", "These further numbers aren't settled. A state at a charge of +1 isn't counted, since this method can't put a further, loosely held hole on the same footing as the trapped first one. If it is counted, then by r²SCAN's own states, at +2, +1, 0, −1 and −2, without the trapped one, the metastable (+2/+1) lies 0.98 eV above the valence-band top.", "With the Fermi level at the valence-band top, Sn on Sr's site and a distant vacancy of Sn together cost 1.5 eV less, so there this vacancy may turn into such a pair. By this method a hole also traps itself in the perfect crystal, by 0.51 eV, so no more than the rest of its depth binds it to the defect.", "O₂ is taken as no richer than at 1000 K and 1 bar, and all else is at 0 K. With the Fermi level less than 1.16 eV below the conduction-band bottom its energy is below zero, so it would form until it had pushed the Fermi level back.", "The charge −1 is stable by only 0.09 eV, which is within this method's error, so it may not be stable at all. Only the nearest neighbours are listed, so longer bonds may be left out. In such a compound of V, HSE06's gap may be too wide as well as too narrow, and the levels' depths err with it. The edges' error also passes into the formation energies of charged states, and of those with a shallow or localised carrier."]}, "run_times": {"this_property": ["Our DFT code, HSE06 single point with band energies (24 atoms, 16 k-points, bands at 2 k-points): 61 s on 16 vCPUs (Intel Xeon).", "Our DFT code, r²SCAN single point with band energies (24 atoms, 60 k-points, bands at 4 k-points): 9 s on 16 vCPUs (Intel Xeon).", "Our DFT code, r²SCAN DFPT Γ-point phonons, permittivity and Born charges with their ground state (24 atoms, 24 k-points, further k-points of its own for the field's response): 54 s on 16 vCPUs (Intel Xeon).", "pydefect, finite-size charge corrections, 41 runs: 2 to 6 s each on 4 vCPUs, summing to 1.8 min.", "Its runs, timed or not, include those on the perfect crystal, and any on an element, but not those behind its hull of competing phases."]}}